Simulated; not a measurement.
{"formula": "EuInF6", "space_group": "Fm-3m", "property": "refractive index and optical absorption", "method": {"name": "r²SCAN by independent particles, moved to HSE06's gap, without excitons, local fields, phonons or spin–orbit coupling", "program": "dft", "known_error": "We have no test on magnets, and in our tests on 54 other crystals with direct gaps over 1.2 eV, it missed the refractive index measured below the gap by 3% on average."}, "notes": ["Spin–orbit coupling, which is left out, splits a partly filled f shell, and may change the gap and this spectrum markedly.", "The onsets share the error of HSE06's gap. We have no test on trivalent europium, whose empty 4f level may set the gap, and in our tests on three chalcogenides of divalent europium, whose gaps start from 4f levels, HSE06 was 1 to 1.5 eV narrower than the measured gap.", "The remaining notes are on the crystal's structure and ground state.", "r²SCAN puts Eu's filled 4f levels too high, which narrows the gap of a compound of divalent Eu or closes it, and its volume can be 5% too small. It also binds trivalent Eu too weakly, by about 0.6 eV for each Eu atom beyond its usual error, in our test against measurement.", "Beside the open 4f shell of trivalent Ce, Eu or Yb, the gap in r²SCAN usually opens at the 4f levels, and was 4 to 8 times too narrow in our tests on five oxides.", "r²SCAN can choose the wrong magnetic order, or give one to a crystal that really has none."], "caution": "Some of these results are doubtful; see the notes after them.", "structure": {"cell": {"a": 8.604}, "sites": [["Eu", "4a", 0, 0, 0], ["In", "4b", 0.5, 0.5, 0.5], ["F", "24e", 0.2589, 0, 0]], "relaxed_in": "r²SCAN", "starting_structure": "a calculated one from the Alexandria database"}, "values": {"refractive_index_at_long_wavelengths": 1.35, "electronic_permittivity": 1.83, "refractive_index_at_589_nm": 1.36, "abbe_number": 100, "onset_of_direct_absorption_at_1_per_μm_eV": 5.19, "onset_above_band_gap_eV": 0.12, "onset_of_direct_absorption_at_10_per_μm_eV": 7.76, "direct_absorption_at_589_nm_per_μm": 0, "efficiency_of_an_ideal_solar_cell_0.5_μm_thick_by_direct_absorption_percent": 0.0}, "ground_state": {"method": "r²SCAN", "program": "dft", "energy_above_hull_meV_per_atom": 68, "magnetic_order": "ferromagnetic", "kind_of_order_is_decided_in_this_method": false}, "notes_on_the_results": {"notes": ["Every transition is moved up by 4.23 eV, which makes the least direct gap 5.09 eV, as in HSE06. That is also its band gap, to within 0.02 eV.", "The transition across r²SCAN's least direct gap, at L, is forbidden or nearly so: its Kane energy 2|p|²/m is under 0.01 eV. No transition at that point up to 3.0 eV higher has a mean Kane energy of 1 eV.", "The polarisations' onsets lie close together: their spread, from where one reaches 1 per μm to where all do, is 0.01 eV.", "Up to 12 eV, the mean ε₂, smoothed by 0.1 eV, has peaks of 0.36 at 7.8 eV and 0.14 at 9.3 eV.", "The shift exceeds the gap that it corrects, so the strength of the absorption near the edge is uncertain. Where that absorption is strong, the index is uncertain too, even at long wavelengths. In a magnet one shift for all transitions is crude, and those within an ion's own shell, which colour many such crystals, are missing. r²SCAN misplaces the f levels of Eu, so the transitions from or to them are unreliable.", "The order of its spins splits polarisations that the given structure makes alike, so the spread of the onsets is unsure, and the birefringence may owe something to that order.", "The remaining notes are on the crystal's structure and ground state.", "Its Eu has a moment of about 6 μB, which marks it as trivalent, or nearly so. The real trivalent ion has no moment in its ground state, since its orbital moment, which is left out here, cancels its spin. r²SCAN also puts its one empty majority-spin 4f level at or just above the Fermi level, which closes any real gap or makes it far too narrow.", "The magnetic order is undecided, since the lowest states are too close to rank with confidence.", "The gap depends on the order: in r²SCAN and on the same k-points, another state, with opposed spins and no net moment, has a gap that is 0.07 eV wider.", "A distortion to a lower symmetry strains the crystal by up to 1.6% and shifts atoms by up to 0.02 Å, which is averaged out in the structure that is given."]}, "run_times": {"this_property": ["HSE06 single point with band energies (8 atoms, 50 k-points, bands at 2 k-points, spin-polarised): 24 s on 16 vCPUs (Intel Xeon).", "r²SCAN single point with independent-particle optics (8 atoms, 6×6×6 k-mesh, 83 bands, k·p interpolation between the k-points, spin-polarised): 61 s on 4 vCPUs (Intel Xeon).", "r²SCAN single point with independent-particle optics (8 atoms, 6×6×6 k-mesh, 1 k-point for the optics, 24 empty bands, spin-polarised): 39 s on 4 vCPUs (Intel Xeon).", "Together these used 13 vCPU-minutes."]}}